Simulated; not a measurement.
{"formula": "Fe4Ni5Pt3", "space_group": "P-1", "property": "plasma frequency and Fermi velocity", "method": {"name": "r²SCAN", "program": "The DFT code and BoltzTraP2 26.3.1", "known_error": "In our tests on 28 metals, its plasma frequencies missed the measured ones by 13% in the median and were mostly too high, most of all in the magnets Fe and FeSn, at 1.7 and 2.6 times the measured."}, "notes": ["BoltzTraP2 interpolated the bands from 15226 irreducible k-points. The sums over the Fermi surface are at 300 K, without spin–orbit coupling. The plasma frequency is Drude's, unscreened. All electrons are taken to have one mean free path λ, which isn't calculated. Correlations that make electrons heavier are left out.", "These are the figures of the magnetic order that is given, and can change much with that order.", "The remaining notes are on the crystal's structure and ground state.", "r²SCAN puts the magnetic metals Cr, Fe and Co too low in energy beside many of their compounds, so one that has been made can seem unstable, most of all where that element is among its competing phases.", "r²SCAN can give a metal moments that are too large, or that the real one lacks, and can choose the wrong order."], "structure": {"cell": {"a": 4.477, "b": 5.222, "c": 6.369, "alpha": 89.15, "beta": 89.33, "gamma": 90.27}, "sites": [["Fe", "2i", 0.1758, 0.2666, 0.335], ["Fe", "2i", 0.3354, 0.9991, 0.6796], ["Ni", "1a", 0, 0, 0], ["Ni", "2i", 0.338, 0.5055, 0.6659], ["Ni", "2i", 0.4974, 0.2452, 0.0072], ["Pt", "1c", 0, 0.5, 0], ["Pt", "2i", 0.17, 0.7647, 0.3379]], "relaxed_in": "r²SCAN", "starting_structure": "a calculated one from the Alexandria database"}, "values": {"plasma_frequency_eV": 4.74, "rms_fermi_velocity_1e5_m_per_s": 3.77, "resistivity_times_mean_free_path_1e-16_ohm_m2": 12.2, "lowest_plasma_frequency_eV": 4.41, "highest_plasma_frequency_eV": 5.09, "resistivity_times_mean_free_path_along_best_axis_1e-16_ohm_m2": 10.6, "resistivity_times_mean_free_path_along_worst_axis_1e-16_ohm_m2": 14.0, "spin_polarisation_of_current_percent": 72}, "ground_state": {"method": "r²SCAN", "program": "dft", "energy_above_hull_meV_per_atom": 81, "magnetic_order": "ferromagnetic"}, "notes_on_the_results": {"notes": ["The plasma frequency is 5.09 eV at 15° from the normal to the bc plane, 4.68 at 5° from the normal to the ac plane and 4.41 at 16° from c, with a root mean square of 4.74.", "The resistivity times λ is 10.6 × 10⁻¹⁶ Ω m² at 9° from the normal to the bc plane, 12.5 at 6° from b and 14.0 at 7° from c, with a harmonic mean of 12.2.", "The mean plasma frequency is 4.39 eV for the majority spin and 1.77 eV for the minority spin, which add in squares. In these sums the two spins have 0.13 and 0.62 states per eV and atom, with root-mean-square velocities of 8.49 and 1.55 × 10⁵ m/s. With one relaxation time, the current's spin polarisation is 72%, in favour of the majority spin."]}, "run_times": {"this_property": ["r²SCAN single point with band energies, 79 runs (12 atoms, 576 k-points, spin-polarised): from 49 s (bands at 317 k-points) to 5.1 min (bands at 318 k-points) on 16 vCPUs, summing to 2.2 h.", "BoltzTraP2, band interpolation and Boltzmann transport, 3 runs (12 atoms, 17 bands): from 24 s (254 irreducible k-points) to 39 s (1,891 irreducible k-points) on 4 vCPUs (AMD EPYC), summing to 91 s.", "BoltzTraP2, band interpolation and Boltzmann transport, 2 runs (12 atoms, 17 bands): 77 s (5,402 irreducible k-points) and 14 min (15,226 irreducible k-points) on 32 vCPUs (Intel Xeon).", "Together these used 44 vCPU-hours."]}}